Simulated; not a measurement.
{"reaction": "[Sr(C₂H₆O₇P₂)(H₂O)₅] + 2 H₂O ⇌ [Sr(C₂H₅O₇P₂)(H₂O)₇]⁻ + H⁺", "what": "Loss of a proton from Sr(II) with 1 × 1-hydroxyethane-1,1-diphosphonate, at a net charge of 0", "ligand": {"name": "1-hydroxyethane-1,1-diphosphonate", "as_a_neutral_molecule": "C₂H₈O₇P₂", "SMILES_without_its_movable_protons,_and_with_its_donors_numbered": "[O-:1]P([O-:2])(=[O:3])C(C)([O-:7])P([O-:4])([O-:5])=[O:6]"}, "about": "An equilibrium in water at 25 °C and infinite dilution, of the sort that decides what wet etches, cleans and polishes dissolve and keep in solution. A complex here has one central atom, and is given in its lowest form found, with whatever number of bound waters that has. Ions and ligands are crossed to fill series, so many of these species would really precipitate, polymerise or react further, or form too slowly to be seen, and none of that is considered.", "series": ["Loss of a proton from M(II) with 1 × 1-hydroxyethane-1,1-diphosphonate, at a net charge of 0", "Loss of a proton from Sr(II) with 1 × L, at a net charge of 0", "Loss of a proton from Sr(II) with n × 1-hydroxyethane-1,1-diphosphonate, at a net charge of +2 − 2n", "Loss of a proton from Sr(II) with 1 × 1-hydroxyethane-1,1-diphosphonate, at a net charge of q"], "method": {"solvent": "There are two models of the water, both inside a continuum. The fuller one gives each solute 12 explicit outer waters, beyond any that are bound to its centre. The other has no outer waters. The continuum has no hydrogen bonds, and hydrates small or highly charged ions too weakly, so without outer waters a reaction that neutralises charge is often too favourable by many powers of ten.", "structures": "The learned potential OrbMol-v2, with a cheap continuum and corrections from DFT, searched the number of bound waters, the donors, the protons' places, the shape and the conformation. The lowest forms were then relaxed in B3LYP-D4 by PySCF, in C-PCM water with SMD's radii, with def2-SVP on H to F, def2-TZVP on heavier atoms (less the main groups' f functions), and diffuse functions on N, chalcogens and halogens. They were ranked by their free energy in ωB97M-V, the main method, less 8 kJ/mol for each bound water, which is our estimate of its gain from outer waters. The lowest was given outer waters, as were any close second and any likely form with one or two more bound waters, which may last only among outer ones. The lowest of those was then taken, by that method and the potential's vibrations, or by DFT's own where those were in doubt. It's used in every method. The model with no outer waters uses the form from which that cluster was begun, which needn't be its own lowest. Except under its clusters, a species is described below as it is with no outer waters.", "outer_waters": "The learned potential searched about 250 arrangements of the outer waters on that form, and B3LYP-D4 relaxed the whole of the likeliest cluster in which the solute keeps its protons and ligands. Its vibrations are from one-sided differences of DFT's forces, less the potential's estimate of their anharmonic error. A solute X has the chemical potential of X(H₂O)₁₂, less that of (H₂O)₁₂ at a twelfth of the liquid's concentration. One minimum so stands for the liquid's many arrangements. Bound waters may come off as it relaxes, which leaves more than 12 outer ones, and those further ones are subtracted at water's own chemical potential. The solute's conformation isn't searched again among the waters, so it may keep an inner hydrogen bond that they would really open. A free ligand, or an ion with only water's ligands, usually has the mean of two or three independent searches. Any CCSD(T) value with outer waters is ωB97M-V's, plus what CCSD(T) changes in the reaction without them, in which each proton is for this counted as H₃O⁺ less H₂O. There is none if a species has another form among the waters.", "free_energies": "All methods share the terms for nuclear motion: a rigid rotor with B3LYP-D4's unscaled harmonic vibrations, from differences of its forces, with Grimme's free-rotor entropy for modes under about 100 cm⁻¹. Small imaginary wavenumbers, which waters' nearly free turns often give, count as real. The terms include the spin's multiplicity and the symmetry number, which for a complex and its clusters is that of its donors on the nearest ideal polyhedron, halved if it's chiral and its ligand isn't. A linear complex has the whole molecule's, if that is larger. Other forms, conformers and orbital degeneracy aren't counted. Solutes are at 1 mol/L, and water is the pure liquid.", "energies": "Final energies are single points by PySCF, in the def2-TZVPD basis with density fitting, in SMD's continuum of water at 25 °C, with SMD18's radii for Br and I and at least 2 Å for each metal. Elements past Kr have def2's scalar-relativistic core potentials, and there is no other relativity, no spin–orbit coupling and no counterpoise correction. The second continuum is C-PCM, with 1.2 times the van der Waals radii (1.32 Å for H, and at least 2.4 Å for metals) and no surface tensions. The values in a vacuum are on the same structures. There most ions with two or more negative charges don't bind their last electrons, which only the basis holds in.", "water": "With outer waters, a water molecule's chemical potential is the step from (H₂O)₁₂ to (H₂O)₁₃, by the means of about 16 searches of each. Without them, it's that of one molecule in the continuum, at 55.34 mol/L.", "protons": "With outer waters, the proton's chemical potential is calculated, as the step from (H₂O)₁₂ to H⁺(H₂O)₁₂. Without them it isn't calculated: its hydration free energy is −1112.5 kJ/mol, which Tissandier and colleagues derived from measurements (as given by Kelly, Cramer and Truhlar, J. Phys. Chem. B 111, 408).", "properties": "Charges, spins and Wiberg's bond orders are of ωB97M-V's orbitals in SMD, in intrinsic atomic orbitals that are built on the free atoms' Hartree–Fock orbitals. The frontier levels are that calculation's too, where the lowest empty one is often a diffuse state, and the dipole is about the centre of mass.", "tests": "Of 464 species that were searched again with twice the starts, 13 came out over 14 kJ/mol lower with outer waters, which is 2.5 powers of ten in a constant, and 13 as much higher. The largest fall was 25 kJ/mol. Of 925 searches of outer waters on ions that had several, 1 ended over 25 kJ/mol above their middle one, or the lower of two. Such a stray is left out, but wouldn't be noticed in a complex with a ligand, which nearly always has only one. In 189 reactions with no outer waters, ωB97M-V/def2-QZVPPD was 2.9 kJ/mol from the main method on average (4.2% of their free energies' mean size). In 189 reactions with no outer waters, ωB97M-V by Psi4 was 0.9 kJ/mol from the main method on average (1.3% of their free energies' mean size).", "runs": "The runs below include those on rival forms, whose warnings needn't apply to the forms that are used."}, "results": [{"model": "with 12 outer waters", "equation": "[Sr(C₂H₆O₇P₂)(H₂O)₅] + 2 H₂O ⇌ [Sr(C₂H₅O₇P₂)(H₂O)₇]⁻ + H⁺", "known_error": "Against 183 pKa values of complexes and oxoacids that were measured, or follow from measured constants, ωB97M-V's values with 12 outer waters were 1.6 powers of ten off on average (26% of their mean size), with a mean error of −0.3. The other methods' average misses were: PBE0-D3(BJ) 2.2, r²SCAN-D4 2.6, CCSD(T) 2.1 (on 81). Between like-charged cases that differ only in the ion or the ligand, the 1548 changes were off by 55% of their measured mean size, and 90% of the 1221 of a power of ten or more had the right sign. Within one oxidation state, the 563 changes were off by 80% of their measured mean size, and 85% of the 362 of a power of ten or more had the right sign. The check of ωB97M-V, whose marks were 2 powers of ten, 50% and 85%, was missed. For the 50 with this case's charges, the mean error was −1.0, with a standard deviation of 2.2. For the 4 with this ion, the mean error was +0.3. For the 4 with this ligand, the mean error was +0.4.", "scatter": "Independent searches of one solute's outer waters scatter by about 6 kJ/mol, which here is a standard deviation of about 1.4 in the value.", "pKa": {"ωB97M-V": 8.0, "PBE0-D3(BJ)": 7.9, "r²SCAN-D4": 6.5}, "agreement": "The 3 methods agree in sign, and span 1.5, or 19% of ωB97M-V's value. They share the structures and the model of the water, whose errors aren't in that spread."}, {"model": "with no outer waters", "equation": "[Sr(C₂H₆O₇P₂)(H₂O)₅] + 2 H₂O ⇌ [Sr(C₂H₅O₇P₂)(H₂O)₇]⁻ + H⁺", "known_error": "Against 184 pKa values of complexes and oxoacids that were measured, or follow from measured constants, ωB97M-V's values with no outer waters were 3.7 powers of ten off on average (61% of their mean size), with a mean error of −1.6. The other methods' average misses were: PBE0-D3(BJ) 3.7, r²SCAN-D4 3.6, LC-ωPBE-D3(BJ) 3.8, CCSD(T) 4.3 (on 98). Between like-charged cases that differ only in the ion or the ligand, the 1583 changes were off by 91% of their measured mean size, and 87% of the 1256 of a power of ten or more had the right sign. Within one oxidation state, the 564 changes were off by 118% of their measured mean size, and 85% of the 363 of a power of ten or more had the right sign. The check of ωB97M-V, whose marks were 2 powers of ten, 50% and 85%, was missed. For the 51 with this case's charges, the mean error was −1.4, with a standard deviation of 3.9. For the 4 with this ion, the mean error was −0.3. For the 4 with this ligand, the mean error was +0.4.", "pKa": {"ωB97M-V": 10.6, "PBE0-D3(BJ)": 11.4, "r²SCAN-D4": 9.6, "LC-ωPBE-D3(BJ)": 13.6}, "agreement": "The 4 methods agree in sign, and span 4.0, or 38% of ωB97M-V's value. They share the structures and the model of the water, whose errors aren't in that spread.", "in_another_continuum": {"ωB97M-V in C-PCM": 11.3}}], "free_energy's_parts_kJ_per_mol": {"ωB97M-V energy in a vacuum": 1333.2, "ωB97M-V SMD solvation": -194.7, "the protons' cited hydration": -1112.5, "B3LYP-D4 nuclear motion, with spin and symmetry": 34.6, "total with no outer waters": 60.6, "ωB97M-V change to the model with outer waters": -15.1, "total with 12 outer waters": 45.5}, "species": [{"species": "[Sr(C₂H₆O₇P₂)(H₂O)₅]", "spin": "singlet", "coordination_number": 8, "shape": "square antiprismatic", "bonds_to_the_centre": [{"donor": "phosphoryl O of C₂H₆O₇P₂", "B3LYP-D4_lengths_Å": [2.558, 2.583], "ωB97M-V_bond_orders": [0.06, 0.06]}, {"donor": "alcohol OH of C₂H₆O₇P₂", "B3LYP-D4_lengths_Å": [2.689], "ωB97M-V_bond_orders": [0.04]}, {"donor": "H₂O", "B3LYP-D4_lengths_Å": [2.604, 2.614, 2.614, 2.618, 2.704], "ωB97M-V_bond_orders": [0.05, 0.05, 0.05, 0.05, 0.05]}], "ωB97M-V_charges_e": {"Sr": 1.77, "C₂H₆O₇P₂": -1.86, "H₂O, on average": 0.02}, "the_ligands'_movable_protons_are_on": {"phosphoryl O": 2, "alcohol O, bound to the centre": 1}, "most_positive_proton": {"on": "O", "ωB97M-V_charge_e": 0.429, "B3LYP-D4_bond_length_Å": 0.972}, "ωB97M-V_levels_eV": {"highest filled": -9.701, "lowest empty": 0.393}, "ωB97M-V_dipole_D": 28.68, "ωB97M-V_SMD_solvation_energy_kJ_per_mol": -323.1, "B3LYP-D4_zero_point_energy_kJ_per_mol": 587.1, "symmetry_number": 0.5, "searched": {"relaxations by the learned potential": 924, "constitutions ranked by DFT": 82, "forms that DFT began to relax": 18}, "other_forms": [{"form": "[Sr(C₂H₆O₇P₂)(H₂O)₇]", "spin": "singlet", "shape": "capped square antiprismatic", "donors": {"alcohol OH of C₂H₆O₇P₂": 1, "phosphoryl OH of C₂H₆O₇P₂": 1, "H₂O": 7}, "the_ligands'_movable_protons_are_on": {"phosphoryl O": 1, "alcohol O, bound to the centre": 1, "phosphoryl O, bound to the centre": 1}, "free_energy_above_it_with_no_outer_waters_kJ_per_mol": {"ωB97M-V": 20.9, "PBE0-D3(BJ)": 16.7, "r²SCAN-D4": 12.5, "LC-ωPBE-D3(BJ)": 25.2}}, {"form": "[Sr(C₂H₆O₇P₂)(H₂O)₆]", "spin": "singlet", "shape": "dodecahedral", "donors": {"phosphoryl O of C₂H₆O₇P₂": 1, "alcohol OH of C₂H₆O₇P₂": 1, "H₂O": 6}, "the_ligands'_movable_protons_are_on": {"phosphoryl O": 2, "alcohol O, bound to the centre": 1}, "free_energy_above_it_with_no_outer_waters_kJ_per_mol": {"ωB97M-V": 21.3, "PBE0-D3(BJ)": 12.7, "r²SCAN-D4": 13.2, "LC-ωPBE-D3(BJ)": 21.1}}], "B3LYP-D4_harmonic_wavenumbers_cm⁻¹": "20i 30 38 43 57 60 64 72 73 77 86 92 100 106 114 116 124 135 141 149 172 174 181 183 190 202 208 214 214 222 226 231 238 256 258 283 302 315 331 343 348 354 357 384 393 410 424 431 442 490 519 531 617 643 655 780 820 839 914 982 1041 1054 1088 1106 1117 1136 1179 1210 1296 1382 1434 1441 1572 1574 1577 1577 1597 3038 3123 3142 3386 3548 3740 3755 3767 3768 3768 3770 3820 3846 3847 3847 3850", "B3LYP-D4_atoms_Å": "Sr 0.000 0.000 0.000; O -4.665 -0.744 1.152; P -3.259 0.028 1.270; O -3.256 0.865 2.517; O -2.106 -0.936 1.110; C -3.229 1.125 -0.229; C -4.400 2.100 -0.271; O -1.964 1.826 -0.192; P -3.144 0.025 -1.719; O -1.704 -0.380 -1.903; O -3.601 0.935 -2.975; O -4.206 -1.025 -1.557; H -4.287 2.791 -1.119; H -4.438 2.687 0.660; H -5.353 1.565 -0.381; O 1.146 2.294 -0.511; O 1.499 -0.454 -2.092; O 2.324 -0.263 1.176; O -0.356 1.301 2.343; O 0.355 -2.574 0.170; H -4.753 -1.089 0.227; H -1.997 2.512 0.496; H -2.902 1.526 -3.302; H 1.029 3.051 0.084; H 2.062 2.358 -0.822; H 2.453 -0.618 -2.035; H 1.189 -1.023 -2.813; H 2.548 -1.038 1.715; H 2.761 0.483 1.615; H 0.147 1.006 3.117; H -1.298 1.229 2.608; H -0.197 -3.106 0.764; H 1.203 -3.041 0.124", "forms_compared_with_outer_waters": {"about": "Each is from its own search, and as DFT left it. Their free energies are by ωB97M-V and the learned potential's vibrations, and are unsure by about 10 kJ/mol. ", "forms": [{"form": "[Sr(C₂H₆O₇P₂)(H₂O)₅]", "spin": "singlet", "shape": "dodecahedral", "donors": {"phosphoryl O of C₂H₆O₇P₂": 2, "alcohol OH of C₂H₆O₇P₂": 1, "H₂O": 5}, "the_ligands'_movable_protons_are_on": {"phosphoryl O": 2, "alcohol O, bound to the centre": 1}, "free_energy_kJ_per_mol": 0}, {"form": "[Sr(C₂H₆O₇P₂)(H₂O)₆]", "spin": "singlet", "shape": "capped square antiprismatic", "donors": {"phosphoryl O of C₂H₆O₇P₂": 1, "alcohol OH of C₂H₆O₇P₂": 1, "phosphoryl OH of C₂H₆O₇P₂": 1, "H₂O": 6}, "the_ligands'_movable_protons_are_on": {"phosphoryl O": 1, "alcohol O, bound to the centre": 1, "phosphoryl O, bound to the centre": 1}, "free_energy_kJ_per_mol": 32}]}, "its_clusters_with_outer_waters": [{"hydrogen_bonds_given_to_the_outer_waters": 9, "hydrogen_bonds_taken_from_them": 9, "ωB97M-V_charge_on_them_e": 0.14, "B3LYP-D4_bonds_to_the_centre_Å": {"phosphoryl O of C₂H₆O₇P₂": [2.523, 2.68], "alcohol OH of C₂H₆O₇P₂": [2.687], "H₂O": [2.593, 2.649, 2.665, 2.705, 2.728]}, "ωB97M-V_chemical_potential_less_that_with_no_outer_waters_kJ_per_mol": -7.6}], "the_first_cluster's_B3LYP-D4_atoms_Å": "Sr 0.000 0.000 0.000; O -4.633 -1.393 -0.169; P -3.615 -0.443 0.616; O -4.296 0.046 1.869; O -2.279 -1.133 0.841; C -3.279 0.963 -0.548; C -4.481 1.901 -0.655; O -2.117 1.654 -0.054; P -2.803 0.275 -2.206; O -1.397 -0.278 -2.082; O -2.803 1.510 -3.205; O -3.894 -0.682 -2.614; H -4.245 2.741 -1.324; H -4.739 2.301 0.335; H -5.359 1.372 -1.052; O 0.674 2.466 -0.752; O 2.093 -0.352 -1.714; O 2.498 0.572 0.867; O -0.072 0.734 2.544; O 0.810 -2.415 0.485; H -4.477 -1.333 -1.158; H -2.324 2.045 0.831; H -1.935 2.041 -3.206; H 0.496 2.990 0.071; H 1.618 2.593 -0.929; H 2.634 0.117 -1.049; H 2.416 -1.282 -1.680; H 3.059 -0.079 1.346; H 2.723 1.446 1.249; H 0.825 0.690 2.908; H -0.589 0.045 3.036; H 1.107 -2.514 1.424; H 1.567 -2.700 -0.077; O 2.890 -2.955 -1.238; H 2.849 -3.704 -1.851; H 3.740 -3.045 -0.746; O 0.553 0.281 -3.952; H 1.288 0.143 -3.318; H -0.223 -0.010 -3.419; O 0.310 3.531 1.742; H 1.274 3.498 1.927; H -0.027 2.706 2.141; O -2.821 2.286 2.547; H -3.418 1.503 2.489; H -2.032 1.952 3.003; O 1.662 -2.434 3.086; H 2.540 -2.034 2.880; H 1.145 -1.712 3.477; O -6.901 0.864 1.895; H -7.353 0.250 2.491; H -5.964 0.551 1.877; O 4.014 -1.332 2.195; H 4.480 -1.937 1.570; H 4.691 -1.017 2.813; O -1.641 -3.704 0.041; H -2.076 -2.857 0.283; H -0.698 -3.459 0.151; O 5.151 -3.025 0.334; H 5.963 -2.691 -0.080; H 5.389 -3.901 0.680; O -1.624 -1.290 3.478; H -1.921 -1.376 2.538; H -1.142 -2.108 3.671; O 3.059 3.096 1.987; H 3.625 3.678 1.454; H 3.469 3.087 2.867; O -0.506 2.752 -3.259; H -0.007 1.990 -3.640; H -0.173 2.787 -2.332"}, {"species": "[Sr(C₂H₅O₇P₂)(H₂O)₇]⁻", "spin": "singlet", "coordination_number": 8, "shape": "dodecahedral", "bonds_to_the_centre": [{"donor": "phosphoryl O of C₂H₅O₇P₂", "B3LYP-D4_lengths_Å": [2.517], "ωB97M-V_bond_orders": [0.07]}, {"donor": "H₂O", "B3LYP-D4_lengths_Å": [2.604, 2.607, 2.618, 2.648, 2.649, 2.665, 2.847], "ωB97M-V_bond_orders": [0.05, 0.05, 0.05, 0.05, 0.05, 0.04, 0.03]}], "ωB97M-V_charges_e": {"Sr": 1.78, "C₂H₅O₇P₂": -2.62, "H₂O, on average": -0.02}, "the_ligands'_movable_protons_are_on": {"phosphoryl O": 1, "alcohol O": 1}, "most_positive_proton": {"on": "O", "ωB97M-V_charge_e": 0.424, "B3LYP-D4_bond_length_Å": 0.97}, "ωB97M-V_levels_eV": {"highest filled": -9.45, "lowest empty": 0.454}, "ωB97M-V_dipole_D": 38.36, "ωB97M-V_SMD_solvation_energy_kJ_per_mol": -579.4, "B3LYP-D4_zero_point_energy_kJ_per_mol": 694.9, "symmetry_number": 1, "searched": {"relaxations by the learned potential": 308, "constitutions ranked by DFT": 26, "forms that DFT began to relax": 7}, "B3LYP-D4_harmonic_wavenumbers_cm⁻¹": "23 41 46 53 56 61 68 73 79 84 89 91 97 101 111 121 124 131 146 161 170 173 177 184 194 199 202 212 217 228 229 234 244 254 262 276 281 286 292 302 307 315 328 339 347 351 361 382 393 427 459 464 489 506 515 520 532 547 605 626 684 769 779 801 823 841 862 889 907 950 1012 1028 1071 1085 1104 1140 1153 1258 1349 1377 1436 1444 1569 1573 1576 1577 1605 1612 1683 3033 3099 3111 3144 3208 3261 3361 3392 3545 3571 3767 3770 3770 3821 3823 3824 3845 3848 3851", "B3LYP-D4_atoms_Å": "Sr 0.000 0.000 0.000; O -1.953 2.318 5.226; P -1.228 1.616 4.115; O -2.272 0.609 3.408; O -0.600 2.510 3.055; C 0.067 0.483 4.793; C 1.236 1.295 5.357; O -0.575 -0.244 5.866; P 0.654 -0.815 3.547; O -0.339 -0.801 2.362; O 0.610 -2.105 4.351; O 2.060 -0.426 3.067; H 1.992 0.621 5.790; H 0.880 1.970 6.151; H 1.719 1.899 4.578; O -2.358 -1.132 0.115; O 1.735 1.668 -1.146; O 0.321 -1.996 -1.640; O 2.345 -1.125 0.507; O -1.259 0.661 -2.233; O -1.421 2.119 0.535; O 1.562 1.782 1.578; H -2.830 -1.476 -0.658; H -2.385 2.063 0.461; H 1.424 2.414 -1.680; H -0.276 -2.165 -2.386; H 0.841 2.161 2.138; H -1.647 1.549 -2.276; H 2.367 -0.984 1.494; H -0.302 -1.176 5.740; H -1.731 -0.036 2.860; H -2.519 -1.778 0.819; H -0.830 0.538 -3.094; H 1.928 1.061 2.150; H -1.240 2.344 1.487; H 1.912 2.036 -0.254; H 1.197 -2.272 -1.950; H 2.435 -2.080 0.380", "its_clusters_with_outer_waters": [{"hydrogen_bonds_given_to_the_outer_waters": 6, "hydrogen_bonds_taken_from_them": 10, "ωB97M-V_charge_on_them_e": -0.26, "B3LYP-D4_bonds_to_the_centre_Å": {"phosphoryl O of C₂H₅O₇P₂": [2.559], "H₂O": [2.619, 2.625, 2.668, 2.677, 2.706, 2.709, 2.71]}, "ωB97M-V_chemical_potential_less_that_with_no_outer_waters_kJ_per_mol": -11.7}], "the_first_cluster's_B3LYP-D4_atoms_Å": "Sr 0.000 0.000 0.000; O -2.161 2.566 5.232; P -1.438 1.824 4.145; O -2.507 0.880 3.406; O -0.731 2.678 3.100; C -0.223 0.638 4.873; C 0.925 1.400 5.542; O -0.957 -0.112 5.863; P 0.418 -0.599 3.614; O -0.564 -0.610 2.420; O 0.425 -1.924 4.367; O 1.818 -0.160 3.163; H 1.641 0.692 5.985; H 0.532 2.044 6.343; H 1.463 2.028 4.819; O -2.302 -1.192 -0.373; O 2.096 0.876 -1.316; O 0.513 -1.871 -1.844; O 1.971 -1.647 0.862; O -1.027 1.005 -2.293; O -1.546 2.102 0.557; O 1.357 1.845 1.449; H -2.597 -1.099 -1.292; H -2.491 1.812 0.527; H 2.269 0.486 -2.185; H 0.173 -1.734 -2.741; H 0.676 2.275 2.010; H -0.905 1.983 -2.255; H 2.195 -1.114 1.661; H -0.644 -1.035 5.786; H -1.992 0.232 2.849; H -2.410 -2.154 -0.165; H -0.588 0.719 -3.109; H 1.738 1.186 2.081; H -1.366 2.385 1.486; H 2.106 1.855 -1.458; H 1.495 -1.964 -1.936; H 1.632 -2.486 1.258; O -2.462 -2.650 2.765; H -2.482 -3.139 1.919; H -1.772 -1.962 2.632; O 0.733 4.842 3.841; H 0.205 4.061 3.535; H 0.498 5.556 3.230; O -0.787 3.621 -1.509; H -1.132 3.220 -0.667; H -1.386 4.347 -1.738; O -2.454 -3.843 0.217; H -3.175 -4.342 -0.194; H -1.613 -4.162 -0.206; O -0.895 4.839 6.173; H -1.383 4.027 5.898; H -0.270 4.973 5.429; O -4.022 0.965 0.273; H -3.570 0.097 0.311; H -4.099 1.113 -0.698; O -0.070 -4.409 -0.906; H 0.138 -3.521 -1.284; H -0.092 -5.009 -1.666; O 3.201 -2.182 -1.505; H 2.946 -1.955 -0.577; H 3.749 -1.440 -1.803; O 0.981 -3.756 2.382; H 0.788 -3.179 3.165; H 1.696 -4.342 2.671; O 1.953 3.595 -1.561; H 2.257 3.954 -2.408; H 0.973 3.714 -1.567; O 3.919 -1.377 4.350; H 3.136 -0.930 3.934; H 3.577 -2.236 4.638; O -3.812 1.213 -2.493; H -4.194 0.451 -2.955; H -2.840 1.054 -2.496"}], "run_times": ["a search by a learned potential (OrbMol-v2, with a cheap continuum), with single points by B3LYP-D4 in C-PCM water in PySCF (39 atoms): 973 s on 16 vCPUs (AMD EPYC).", "relaxation of the likeliest forms by B3LYP-D4 in C-PCM water, in PySCF, 4 runs (36 to 39 atoms): 499 to 2,820 s each on 16 vCPUs (AMD EPYC).", "a search by a learned potential (OrbMol-v2, with a cheap continuum), with single points and forces by B3LYP-D4 in C-PCM water in PySCF, 3 runs (38 to 39 atoms): 1,330 to 2,157 s each on 16 vCPUs (AMD EPYC, Intel Xeon).", "a search by a learned potential (OrbMol-v2, with a cheap continuum), with single points by B3LYP-D4 in C-PCM water in PySCF (3 atoms): 18 s on 8 vCPUs (AMD EPYC).", "relaxation of the likeliest forms by B3LYP-D4 in C-PCM water, in PySCF (3 atoms): 17 s on 4 vCPUs (AMD EPYC).", "vibrations by B3LYP-D4 in C-PCM water, in PySCF (3 atoms): 5 s on 4 vCPUs (AMD EPYC).", "def2-TZVPD single points in PySCF, in four functionals in SMD water, and in ωB97M-V also in C-PCM and a vacuum (3 atoms): 11 s on 4 vCPUs (AMD EPYC).", "def2-TZVPD single points in PySCF, in four functionals in SMD water, and in ωB97M-V also in C-PCM and a vacuum, 4 runs (27 to 33 atoms): 987 to 1,787 s each on 8 vCPUs (AMD EPYC).", "def2-TZVPD single points in PySCF, in four functionals in SMD water, and in ωB97M-V also in C-PCM and a vacuum, 6 runs (36 to 39 atoms): 788 to 1,385 s each on 16 vCPUs (AMD EPYC).", "vibrations by B3LYP-D4 in C-PCM water, in PySCF, 7 runs (33 to 39 atoms): 886 to 1,949 s each on 32 vCPUs (AMD EPYC, Intel Xeon).", "a search of outer waters by a learned potential (OrbMol-v2, with a cheap continuum), 3 runs (69 to 75 atoms): 1,911 to 2,052 s each on 32 vCPUs (AMD EPYC).", "relaxation with outer waters by B3LYP-D4 in C-PCM water, in PySCF, 3 runs (69 to 75 atoms): 1,648 to 2,223 s each on 32 vCPUs (AMD EPYC).", "def2-TZVPD single points in PySCF, in three functionals in SMD water, 3 runs (69 to 75 atoms): 1,268 to 1,534 s each on 60 vCPUs (AMD EPYC, Intel Xeon).", "vibrations with outer waters by B3LYP-D4 in C-PCM water, in PySCF, 12 runs (69 to 74 atoms): 3,009 to 8,643 s each on 32 vCPUs (AMD EPYC, Intel Xeon)."]}